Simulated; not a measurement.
{"formula": "RbSbS3", "space_group": "P2_1", "property": "effective masses", "method": {"name": "r²SCAN+rVV10 without spin–orbit coupling or phonons, as the bare bands' conductivity masses, averaged over each edge's carriers at 300 K", "program": "The DFT code and BoltzTraP2 26.3.1", "known_error": "In our tests against HSE06 with spin–orbit coupling, r²SCAN's mean masses were 8% off for the electrons of 12 semiconductors and 13% off for the holes of nine, which were mostly too light."}, "notes": ["A carrier's mass is the harmonic mean over directions.", "The distance to the next band is the least at one k-point, among the states within 0.1 eV of the edge.", "Spin–orbit coupling on its heavy atoms can change the masses markedly.", "Coordinates of k are in the reciprocal axes of the conventional cell.", "The remaining notes are on the crystal's structure and ground state.", "The gap in r²SCAN+rVV10 is typically 20 to 30% too narrow, by our tests."], "values": {"electron_mass_mₑ": 0.8, "electron_masses_by_direction_mₑ": {"at 18° from [10−1]": 0.55, "along b": 0.86, "at 11° from [101]": 1.3}, "electron_density_of_states_mass_mₑ": 0.85, "effective_density_of_conduction_states_at_300_K_per_cm3": 2e+19, "conduction_bottom_at": "zone-boundary point k = (0.5, 0, 0)", "distance_to_the_next_conduction_band_eV": 0.61, "hole_mass_mₑ": 1.7, "hole_masses_by_direction_mₑ": {"at 21° from [101]": 1.2, "along b": 1.5, "at 9° from [10−1]": 3.5}, "hole_density_of_states_mass_mₑ": 3.1, "effective_density_of_valence_states_at_300_K_per_cm3": 1.3e+20, "valence_top_at": "near k = (0.35, 0, 0.4)", "distance_to_the_next_valence_band_eV": 0.21}, "structure": {"cell": {"a": 4.766, "b": 7.685, "c": 8.094, "beta": 98.46}, "sites": [["Rb", "2a", 0.0471, 0, 0.1868], ["Sb", "2a", 0.2724, 0.0265, 0.7506], ["S", "2a", 0.1064, 0.362, 0.4384], ["S", "2a", 0.4028, 0.558, 0.4694], ["S", "2a", 0.4917, 0.8069, 0.9207]], "relaxed_in": "r²SCAN+rVV10", "starting_structure": "a calculated one from the Alexandria database"}, "ground_state": {"method": "r²SCAN+rVV10", "program": "dft", "energy_above_hull_meV_per_atom": 40, "magnetic_order": "none"}, "run_times": {"this_property": ["r²SCAN+rVV10 single point with band energies, 5 runs (10 atoms, 45 k-points): from 12 s (bands at 63 k-points) to 45 s (bands at 320 k-points) on 16 vCPUs (Intel Xeon), summing to 2.2 min.", "r²SCAN+rVV10 single point with band energies (10 atoms, 45 k-points, bands at 1 k-point): 15 s on 4 vCPUs (Intel Xeon).", "BoltzTraP2, band interpolation and Boltzmann transport (10 atoms, 6 bands, 577 irreducible k-points): 7 s on 4 vCPUs (AMD EPYC).", "Together these used 37 vCPU-minutes."]}}